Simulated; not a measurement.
{"formula": "Sr2CaWO6", "space_group": "I4/m", "property": "point defect", "of": {"defect": "La on Sr's site"}, "method": {"name": "r²SCAN supercell at one k-point, searched from several starting structures in PBEsol, corrected for its size, and set against HSE06's band edges", "program": "VASP 6.6.1, with our DFT code for the band edges and the permittivity, and pydefect 0.10.1 for the correction"}, "notes": ["Charges from +1 to −1 were calculated, in a supercell of 60 atoms whose images lie 10.0 Å apart. There, at one mean-value k-point, away from Γ, VASP relaxed eleven defect structures with PBEsol, and then, with r²SCAN, the best at each charge that the defect held. A relaxation stops, often at its first step in the second functional, once it is predicted to gain under 4 meV more in the first or 8 meV in the second, and that gain is counted. One that runs out of steps may have up to 50 meV left. The size correction (after Kumagai and Oba) uses a static permittivity of 18 to 32 by axis.", "Only the nearest neighbours are listed, so longer bonds may be left out. In such a compound of W, HSE06's gap may be too wide as well as too narrow, and the levels' depths err with it. The edges' error also passes into the formation energies of charged states, and of those with a shallow or localised carrier.", "The remaining notes are on the crystal's structure and ground state.", "A real form can lie above another if it is made at high pressure or temperature. DFT can also misrank two forms, as r²SCAN puts rutile above anatase, and hcp Co above bcc.", "In a wide-gap oxide of Ti, V, Nb, Ta, Mo or W, the gap in r²SCAN is typically 0 to 15% below the measured edge of absorption, by our tests."], "caution": "Some of these results are doubtful; see the notes after them.", "structure": {"cell": {"a": 5.754, "c": 8.355}, "sites": [["Sr", "4d", 0, 0.5, 0.25], ["Ca", "2a", 0, 0, 0], ["W", "2b", 0, 0, 0.5], ["O", "4e", 0, 0, 0.2694], ["O", "8h", 0.2091, 0.3366, 0]], "relaxed_in": "r²SCAN", "starting_structure": "a calculated one from the Materials Project"}, "values": {"host_band_gap_eV": 4.53, "stable_charges": [1], "further_charges_may_be_stable": true, "transition_levels": [], "formation_energy_with_fermi_level_at_valence_band_top_eV": {"+1": -3.79}, "formation_energy_with_fermi_level_in_mid_gap_eV": -1.52, "growth_for_these_energies": {"favours_the_defect": "most", "chemical_potentials_from_elements_at_0_K_eV": {"La": -3.58, "Sr": -2.59}, "in_equilibrium_with": ["elemental W", "solid Ca₃WO₆ from the Materials Project", "solid CaO from the Materials Project", "solid SrLa₂WO₇ from the Materials Project"]}}, "ground_state": {"method": "r²SCAN", "program": "our DFT code", "energy_above_hull_meV_per_atom": 17, "magnetic_order": "none"}, "notes_on_the_results": {"notes": ["The perfect crystal gains by a distortion that a defect or a carrier set off in another calculation, so it is probably unstable at 0 K, and these numbers are for the undistorted form.", "Aligned by the mean electrostatic potential, HSE06's valence-band top lies 0.73 eV below r²SCAN's, and its conduction-band bottom 0.40 eV above r²SCAN's, whose gap is 3.40 eV with the supercell's settings. These values leave out spin–orbit coupling, which narrows the ground state's gap by 0.03 eV. Unless it is said below, a deep level stays put while those edges move, so its depth changes by that edge's shift.", "It isn't known whether the defect can turn negative.", "At a charge of +1, it has 7 O at 2.37 to 3.03 Å, where Sr had 8 O at 2.59 to 2.88 Å (of which 1 O is now 3.12 Å away). At a charge of 0 the defect has the localised electron. 72% of its orbital is on one W, with 7% on one O nearby. The W's 6 bonds to O, of 1.90 to 1.99 Å, lengthen by between 0.00 and 0.09 Å.", "The following capture's numbers are only for information, and aren't settled, since the energy of one of its two charges isn't. At a charge of 0 the defect can capture a hole from the valence-band top, which frees 3.74 eV. The atoms then move, by 4.9 amu^½ Å in mass-weighted distance, and give 0.89 eV to phonons, so the emission peaks at 2.85 eV. Of that relaxation, 0.37 eV is the correction for the cell's size, mostly for the ions' polarisation beyond it. The motion and its forces are only those within the cell. By the forces that set off that motion, the phonons' mean energy is 80 meV, and so the Huang–Rhys factor is 11. That makes the band 0.63 eV wide at half its height in the cold, and 0.66 eV at 300 K. The two states' parabolas cross 2.3 eV up, which is the classical barrier to capture without light. Any error in HSE06's gap passes into these energies.", "Where La has a partly filled d or f shell, its levels are less sure, since r²SCAN misplaces such a shell. At a charge of −1 the extra electrons spread widely from each of the search's usual starting structures that settled in PBEsol, whose conduction band lies too low. A DX centre isn't ruled out.", "An electron traps itself beside it by 0.79 eV, and in the perfect crystal by 0.69 eV, so the defect hardly binds it, and the energy and levels at a charge of 0 aren't counted.", "These numbers aren't settled, and are only for information. With the Fermi level at the valence-band top, the formation energy came out at −0.05 eV at a charge of 0. A localised carrier's energy is from an orbital of the distorted cell without it, and moves with its band edge from r²SCAN to HSE06. Counted from the valence-band top, the runs put the level (+1/0) at 3.74 eV.", "O₂ is taken as no richer than at 1000 K and 1 bar, and all else is at 0 K. With the Fermi level less than 3.79 eV above the valence-band top its energy is below zero, so it would form until it had pushed the Fermi level back.", "The remaining notes are on the crystal's structure and ground state.", "The crystal lies 17 meV per atom above another structure of this formula, a measured one (COD 2104688) in space group P2_1/c."], "on_the_method": {"known_error": "Twenty donors' levels were 0.15 eV from measured ones on average, but the seven deeper than 0.1 eV were 0.4 off and the worst 1.4; formation energies were 0.5 eV off for Schottky and Frenkel pairs, nearly all in halides, and a like calculation of neutral oxygen vacancies was 0.8 eV off."}}, "run_times": {"this_property": ["Our DFT code, HSE06 single point with band energies (10 atoms, 4×4×4 k-mesh, bands at 3 k-points): 25 s on 16 vCPUs (AMD EPYC).", "Our DFT code, r²SCAN single point with band energies (10 atoms, 5×5×5 k-mesh, bands at 4 k-points): 8 s on 4 vCPUs (AMD EPYC).", "Our DFT code, r²SCAN DFPT Γ-point phonons, permittivity and Born charges with their ground state (10 atoms, 4×4×4 k-mesh, further k-points of its own for the field's response): 13 s on 16 vCPUs (AMD EPYC).", "pydefect, finite-size charge corrections, 21 runs: 2 to 4 s each on 4 vCPUs (Intel Xeon), summing to 49 s.", "Its runs, timed or not, include those on the perfect crystal, and any on an element, but not those behind its hull of competing phases."]}}